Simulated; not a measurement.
{"material": "amorphous Al₀.₈Ti₀.₂O₁.₆ on 4H-SiC", "family": "amorphous insulators on GaN and silicon carbide", "design": {"channel": "4H-SiC", "host": "Al", "guest": "Ti", "share": 0.2, "nitrogen": 0}, "what": "one periodic stack of amorphous Al₀.₈Ti₀.₂O₁.₆ and 4H-SiC(0001), with two interfaces", "formula": "Al32Ti8C120H24O76Si120", "method": "Quenched from the melt with the learned potential PET-MAD, and partly relaxed in r²SCAN with the channel's inner planes held. The barriers use this stack's line-up, HSE06 edges for the channel, and dielectric-dependent PBE0 edges for the vibrating glass. The channel is two mirrored halves, whose backs are capped with hydrogen and face each other across a gap.", "check_against_measurements": {"summary": "Barriers for holes were compared with 18 photoemission values from three groups, mostly of simple oxides on GaN. A change of insulator within one group's values was 0.63 eV off, against 1.03 eV for predicting no change, but among the metal oxides alone it was hardly better than predicting no change. Barriers for electrons failed the same check (1.6 eV off, no better than no change), and oxynitrides, the interface's own dipole and the other properties are unchecked.", "properties": {"barrier for holes": {"bar": "missed, with an error in a change of 0.63 eV, where 0.5 was allowed and predicting no change gives 1.03", "least_change_taken_as_resolved": "0.65 eV"}}, "failed": {"barrier for electrons": "an error in a change of 1.63 eV, against a bar of 0.50 and 1.60 for predicting no change"}}, "known_limit": "Against 12 measured cases on GaN and SiC, ten of this method's conduction edges were within about 0.8 eV, as often high as low. MgO's was about 3 eV too low, and that of an oxide of Al and Ti 1.5 eV too high. So a change in the barrier for electrons between insulators was no better than predicting none.", "caveats": ["By our own rule, a cell is partly crystallised if its cations' strongest Bragg peak is over half a perfect crystal's. Glassy ones have 0.15 to 0.4 of it, and some lie between.", "The hybrid's gaps of these glasses can miss those of real films by about 2 eV either way. Silica's is 9.9 eV against a measured 8.9 (Afanas'ev and Stesmans, 2000), and MgO's barriers on GaN are 2.3 eV for holes and 0.1 for electrons, against a measured 1.2 and 2.8 (Supardan and colleagues, 2019)."], "why_null": "On GaN, this method put the conduction edge about 3 eV too low for MgO, and 1.5 eV too high for an oxide of Al and Ti, so it gives no barrier for electrons for insulators like those.", "against_photoemission": "This very pair wasn't compared. In the check's Al₂O₃ on 4H-SiC, the insulator's conduction edge over the channel's valence edge is 0.82 eV below one group's measured value, and the barrier for holes is 0.71 eV above one group's measured value. This design may miss by another amount.", "quench_ps": 13.8, "partly_crystallised": false, "strongest_bragg_peak_of_the_cations": 0.239, "barriers_ev": {"electrons": null, "holes": 2.47}, "r2scan_gap_at_one_k_point_ev": 1.365, "largest_force_left_ev_angstrom": 0.133, "structure_from_learned_potential": {"lattice_angstrom": [[9.228, 5.328, 0.0], [-9.228, 5.328, 0.0], [0.0, 0.0, 44.272]], "sites_fractional": [["Si", 0.0051, 0.5004, 0.6191], ["Si", 0.1647, 0.8265, 0.6205], ["Si", 0.9993, 0.0006, 0.6195], ["Si", 0.1648, 0.3303, 0.6202], ["Si", 0.3363, 0.6672, 0.6191], ["Si", 0.3324, 0.168, 0.618], ["Si", 0.504, 0.5026, 0.62], ["Si", 0.6699, 0.8323, 0.6186], ["Si", 0.4989, 0.9998, 0.6181], ["Si", 0.6605, 0.3313, 0.6213], ["Si", 0.8354, 0.6675, 0.6209], ["Si", 0.8346, 0.1689, 0.6186], ["C", 0.1684, 0.665, 0.6041], ["C", 0.3308, 0.9982, 0.6054], ["C", 0.1648, 0.1661, 0.6046], ["C", 0.3338, 0.4976, 0.6063], ["C", 0.5028, 0.8339, 0.605], ["C", 0.4995, 0.335, 0.6046], ["C", 0.6685, 0.6661, 0.6048], ["C", 0.8336, 0.0012, 0.6047], ["C", 0.6668, 0.168, 0.6055], ["C", 0.8343, 0.4986, 0.6071], ["C", 0.0008, 0.8337, 0.606], ["C", 0.0015, 0.3335, 0.6048], ["Si", 0.1667, 0.6663, 0.5621], ["Si", 0.3323, 0.9993, 0.5625], ["Si", 0.1661, 0.1666, 0.5622], ["Si", 0.3332, 0.499, 0.5628], ["Si", 0.5005, 0.8333, 0.5622], ["Si", 0.5002, 0.3341, 0.5623], ["Si", 0.6669, 0.6663, 0.5623], ["Si", 0.8333, 0.0001, 0.5622], ["Si", 0.6667, 0.1673, 0.5625], ["Si", 0.8333, 0.4997, 0.5632], ["Si", 0.0001, 0.8333, 0.5629], ["Si", 0.0006, 0.3336, 0.5622], ["C", 0.1667, 0.5, 0.548], ["C", 0.3333, 0.8333, 0.548], ["C", 0.1667, 1.0, 0.548], ["C", 0.3333, 0.3333, 0.548], ["C", 0.5, 0.6667, 0.548], ["C", 0.5, 0.1667, 0.548], ["C", 0.6667, 0.5, 0.548], ["C", 0.8333, 0.8333, 0.548], ["C", 0.6667, 1.0, 0.548], ["C", 0.8333, 0.3333, 0.548], ["C", 0.0, 0.6667, 0.548], ["C", 0.0, 0.1667, 0.548], ["Si", 0.1667, 0.5, 0.5052], ["Si", 0.3333, 0.8333, 0.5052], ["Si", 0.1667, 1.0, 0.5052], ["Si", 0.3333, 0.3333, 0.5052], ["Si", 0.5, 0.6667, 0.5052], ["Si", 0.5, 0.1667, 0.5052], ["Si", 0.6667, 0.5, 0.5052], ["Si", 0.8333, 0.8333, 0.5052], ["Si", 0.6667, 1.0, 0.5052], ["Si", 0.8333, 0.3333, 0.5052], ["Si", 0.0, 0.6667, 0.5052], ["Si", 0.0, 0.1667, 0.5052], ["C", 0.1667, 0.6667, 0.491], ["C", 0.3333, 0.0, 0.491], ["C", 0.1667, 0.1667, 0.491], ["C", 0.3333, 0.5, 0.491], ["C", 0.5, 0.8333, 0.491], ["C", 0.5, 0.3333, 0.491], ["C", 0.6667, 0.6667, 0.491], ["C", 0.8333, 0.0, 0.491], ["C", 0.6667, 0.1667, 0.491], ["C", 0.8333, 0.5, 0.491], ["C", 0.0, 0.8333, 0.491], ["C", 0.0, 0.3333, 0.491], ["Si", 0.1667, 0.6667, 0.4484], ["Si", 0.3333, 0.0, 0.4484], ["Si", 0.1667, 0.1667, 0.4484], ["Si", 0.3333, 0.5, 0.4484], ["Si", 0.5, 0.8333, 0.4484], ["Si", 0.5, 0.3333, 0.4484], ["Si", 0.6667, 0.6667, 0.4484], ["Si", 0.8333, 0.0, 0.4484], ["Si", 0.6667, 0.1667, 0.4484], ["Si", 0.8333, 0.5, 0.4484], ["Si", 0.0, 0.8333, 0.4484], ["Si", 0.0, 0.3333, 0.4484], ["C", 1.0, 0.5, 0.4343], ["C", 0.1667, 0.8333, 0.4343], ["C", 0.0, 0.0, 0.4343], ["C", 0.1667, 0.3333, 0.4343], ["C", 0.3333, 0.6667, 0.4343], ["C", 0.3333, 0.1667, 0.4343], ["C", 0.5, 0.5, 0.4343], ["C", 0.6667, 0.8333, 0.4343], ["C", 0.5, 1.0, 0.4343], ["C", 0.6667, 0.3333, 0.4343], ["C", 0.8333, 0.6667, 0.4343], ["C", 0.8333, 0.1667, 0.4343], ["Si", 1.0, 0.5, 0.3915], ["Si", 0.1667, 0.8333, 0.3915], ["Si", 0.0, 0.0, 0.3915], ["Si", 0.1667, 0.3333, 0.3915], ["Si", 0.3333, 0.6667, 0.3915], ["Si", 0.3333, 0.1667, 0.3915], ["Si", 0.5, 0.5, 0.3915], ["Si", 0.6667, 0.8333, 0.3915], ["Si", 0.5, 1.0, 0.3915], ["Si", 0.6667, 0.3333, 0.3915], ["Si", 0.8333, 0.6667, 0.3915], ["Si", 0.8333, 0.1667, 0.3915], ["C", 0.1667, 0.6667, 0.3773], ["C", 0.3333, 0.0, 0.3773], ["C", 0.1667, 0.1667, 0.3773], ["C", 0.3333, 0.5, 0.3773], ["C", 0.5, 0.8333, 0.3773], ["C", 0.5, 0.3333, 0.3773], ["C", 0.6667, 0.6667, 0.3773], ["C", 0.8333, 0.0, 0.3773], ["C", 0.6667, 0.1667, 0.3773], ["C", 0.8333, 0.5, 0.3773], ["C", 0.0, 0.8333, 0.3773], ["C", 0.0, 0.3333, 0.3773], ["H", 0.1667, 0.6667, 0.3531], ["H", 0.3333, 0.0, 0.3531], ["H", 0.1667, 0.1667, 0.3531], ["H", 0.3333, 0.5, 0.3531], ["H", 0.5, 0.8333, 0.3531], ["H", 0.5, 0.3333, 0.3531], ["H", 0.6667, 0.6667, 0.3531], ["H", 0.8333, 0.0, 0.3531], ["H", 0.6667, 0.1667, 0.3531], ["H", 0.8333, 0.5, 0.3531], ["H", 0.0, 0.8333, 0.3531], ["H", 0.0, 0.3333, 0.3531], ["Si", 0.9973, 0.5048, 0.9981], ["Si", 0.1688, 0.8378, 0.0012], ["Si", 0.0045, 0.0104, 0.001], ["Si", 0.1675, 0.3409, 0.9995], ["Si", 0.3381, 0.6731, 0.0005], ["Si", 0.3351, 0.1734, 0.0004], ["Si", 0.5027, 0.5067, 0.003], ["Si", 0.6744, 0.8427, 0.9995], ["Si", 0.4984, 0.0041, 0.0003], ["Si", 0.666, 0.343, 0.0011], ["Si", 0.8418, 0.6827, 0.9975], ["Si", 0.8286, 0.1683, 0.9988], ["C", 0.1677, 0.6679, 0.0135], ["C", 0.3337, 0.0059, 0.0144], ["C", 0.1708, 0.1761, 0.0142], ["C", 0.3351, 0.5066, 0.0149], ["C", 0.5038, 0.8386, 0.0139], ["C", 0.5001, 0.3387, 0.0154], ["C", 0.6719, 0.6742, 0.0133], ["C", 0.8354, 0.0071, 0.0149], ["C", 0.665, 0.1732, 0.0137], ["C", 0.8352, 0.51, 0.0131], ["C", 0.004, 0.841, 0.0147], ["C", 0.9974, 0.3371, 0.0124], ["Si", 0.1665, 0.6661, 0.0567], ["Si", 0.3332, 0.0011, 0.057], ["Si", 0.1674, 0.1683, 0.0569], ["Si", 0.3333, 0.5011, 0.0573], ["Si", 0.5009, 0.8341, 0.0568], ["Si", 0.4999, 0.3337, 0.0576], ["Si", 0.6685, 0.6685, 0.0566], ["Si", 0.8335, 0.0013, 0.057], ["Si", 0.6665, 0.1677, 0.0567], ["Si", 0.8341, 0.5024, 0.0564], ["Si", 0.0003, 0.8341, 0.0569], ["Si", 0.9992, 0.3337, 0.056], ["C", 0.1667, 0.5, 0.071], ["C", 0.3333, 0.8333, 0.071], ["C", 0.1667, 1.0, 0.071], ["C", 0.3333, 0.3333, 0.071], ["C", 0.5, 0.6667, 0.071], ["C", 0.5, 0.1667, 0.071], ["C", 0.6667, 0.5, 0.071], ["C", 0.8333, 0.8333, 0.071], ["C", 0.6667, 1.0, 0.071], ["C", 0.8333, 0.3333, 0.071], ["C", 0.0, 0.6667, 0.071], ["C", 0.0, 0.1667, 0.071], ["Si", 0.1667, 0.5, 0.1137], ["Si", 0.3333, 0.8333, 0.1137], ["Si", 0.1667, 1.0, 0.1137], ["Si", 0.3333, 0.3333, 0.1137], ["Si", 0.5, 0.6667, 0.1137], ["Si", 0.5, 0.1667, 0.1137], ["Si", 0.6667, 0.5, 0.1137], ["Si", 0.8333, 0.8333, 0.1137], ["Si", 0.6667, 1.0, 0.1137], ["Si", 0.8333, 0.3333, 0.1137], ["Si", 0.0, 0.6667, 0.1137], ["Si", 0.0, 0.1667, 0.1137], ["C", 0.1667, 0.6667, 0.128], ["C", 0.3333, 0.0, 0.128], ["C", 0.1667, 0.1667, 0.128], ["C", 0.3333, 0.5, 0.128], ["C", 0.5, 0.8333, 0.128], ["C", 0.5, 0.3333, 0.128], ["C", 0.6667, 0.6667, 0.128], ["C", 0.8333, 0.0, 0.128], ["C", 0.6667, 0.1667, 0.128], ["C", 0.8333, 0.5, 0.128], ["C", 0.0, 0.8333, 0.128], ["C", 0.0, 0.3333, 0.128], ["Si", 0.1667, 0.6667, 0.1706], ["Si", 0.3333, 0.0, 0.1706], ["Si", 0.1667, 0.1667, 0.1706], ["Si", 0.3333, 0.5, 0.1706], ["Si", 0.5, 0.8333, 0.1706], ["Si", 0.5, 0.3333, 0.1706], ["Si", 0.6667, 0.6667, 0.1706], ["Si", 0.8333, 0.0, 0.1706], ["Si", 0.6667, 0.1667, 0.1706], ["Si", 0.8333, 0.5, 0.1706], ["Si", 0.0, 0.8333, 0.1706], ["Si", 0.0, 0.3333, 0.1706], ["C", 1.0, 0.5, 0.1847], ["C", 0.1667, 0.8333, 0.1847], ["C", 0.0, 0.0, 0.1847], ["C", 0.1667, 0.3333, 0.1847], ["C", 0.3333, 0.6667, 0.1847], ["C", 0.3333, 0.1667, 0.1847], ["C", 0.5, 0.5, 0.1847], ["C", 0.6667, 0.8333, 0.1847], ["C", 0.5, 1.0, 0.1847], ["C", 0.6667, 0.3333, 0.1847], ["C", 0.8333, 0.6667, 0.1847], ["C", 0.8333, 0.1667, 0.1847], ["Si", 1.0, 0.5, 0.2275], ["Si", 0.1667, 0.8333, 0.2275], ["Si", 0.0, 0.0, 0.2275], ["Si", 0.1667, 0.3333, 0.2275], ["Si", 0.3333, 0.6667, 0.2275], ["Si", 0.3333, 0.1667, 0.2275], ["Si", 0.5, 0.5, 0.2275], ["Si", 0.6667, 0.8333, 0.2275], ["Si", 0.5, 1.0, 0.2275], ["Si", 0.6667, 0.3333, 0.2275], ["Si", 0.8333, 0.6667, 0.2275], ["Si", 0.8333, 0.1667, 0.2275], ["C", 0.1667, 0.6667, 0.2417], ["C", 0.3333, 0.0, 0.2417], ["C", 0.1667, 0.1667, 0.2417], ["C", 0.3333, 0.5, 0.2417], ["C", 0.5, 0.8333, 0.2417], ["C", 0.5, 0.3333, 0.2417], ["C", 0.6667, 0.6667, 0.2417], ["C", 0.8333, 0.0, 0.2417], ["C", 0.6667, 0.1667, 0.2417], ["C", 0.8333, 0.5, 0.2417], ["C", 0.0, 0.8333, 0.2417], ["C", 0.0, 0.3333, 0.2417], ["H", 0.1667, 0.6667, 0.2659], ["H", 0.3333, 0.0, 0.2659], ["H", 0.1667, 0.1667, 0.2659], ["H", 0.3333, 0.5, 0.2659], ["H", 0.5, 0.8333, 0.2659], ["H", 0.5, 0.3333, 0.2659], ["H", 0.6667, 0.6667, 0.2659], ["H", 0.8333, 0.0, 0.2659], ["H", 0.6667, 0.1667, 0.2659], ["H", 0.8333, 0.5, 0.2659], ["H", 0.0, 0.8333, 0.2659], ["H", 0.0, 0.3333, 0.2659], ["O", 0.5531, 0.6943, 0.878], ["Al", 0.4952, 0.2467, 0.8755], ["Ti", 0.8093, 0.4082, 0.932], ["O", 0.216, 0.6714, 0.7574], ["Al", 0.3813, 0.8407, 0.939], ["O", 0.9778, 0.5111, 0.9608], ["O", 0.4913, 0.5014, 0.9653], ["Al", 0.0873, 0.5973, 0.7872], ["O", 0.6914, 0.8329, 0.6557], ["O", 0.7279, 0.7275, 0.7834], ["O", 0.6265, 0.2089, 0.8587], ["O", 0.7255, 0.9715, 0.762], ["Al", 0.4267, 0.5134, 0.8763], ["O", 0.1792, 0.8271, 0.9648], ["Al", 0.1451, 0.9729, 0.8814], ["O", 0.2657, 0.4344, 0.7626], ["O", 0.6546, 0.9839, 0.6986], ["Al", 0.618, 0.0665, 0.7723], ["O", 0.4963, 0.404, 0.8585], ["O", 0.0319, 0.4982, 0.6568], ["O", 0.9256, 0.0142, 0.8141], ["O", 0.009, 0.0219, 0.9651], ["Al", 0.092, 0.128, 0.8286], ["Al", 0.8217, 0.2992, 0.8683], ["O", 0.49, 0.4934, 0.8017], ["O", 0.5888, 0.3348, 0.9102], ["Ti", 0.4887, 0.0017, 0.6945], ["Al", 0.7842, 0.3249, 0.793], ["O", 0.6273, 0.3198, 0.657], ["O", 0.162, 0.3157, 0.8189], ["O", 0.0563, 0.0673, 0.8673], ["Al", 0.8973, 0.077, 0.8761], ["O", 0.3295, 0.2925, 0.7029], ["O", 0.9654, 0.2592, 0.8617], ["O", 0.9535, 0.8996, 0.7571], ["O", 0.1423, 0.0336, 0.7081], ["Al", 0.0975, 0.429, 0.8393], ["O", 0.2472, 0.1348, 0.8129], ["O", 0.843, 0.9895, 0.9138], ["O", 0.6976, 0.4068, 0.8088], ["O", 0.8303, 0.6708, 0.6575], ["Al", 0.5846, 0.0511, 0.8348], ["O", 0.0392, 0.8785, 0.9154], ["O", 0.3113, 0.8216, 0.7039], ["O", 0.4879, 0.6812, 0.7414], ["O", 0.9709, 0.4144, 0.7913], ["O", 0.8977, 0.5697, 0.911], ["Al", 0.171, 0.1681, 0.678], ["Al", 0.3587, 0.7012, 0.8346], ["O", 0.1716, 0.5186, 0.7045], ["Al", 0.5707, 0.8622, 0.8793], ["O", 0.846, 0.173, 0.6562], ["Al", 0.8787, 0.7115, 0.7694], ["Al", 0.4897, 0.3363, 0.679], ["O", 0.2274, 0.7547, 0.9151], ["O", 0.6962, 0.8572, 0.9626], ["O", 0.2638, 0.9764, 0.7547], ["Ti", 0.9577, 0.6561, 0.8408], ["Al", 0.9632, 0.9675, 0.7199], ["O", 0.4862, 0.9856, 0.964], ["Al", 0.6905, 0.6576, 0.6796], ["Al", 0.5365, 0.658, 0.7809], ["O", 0.3698, 0.2386, 0.7637], ["Al", 0.8363, 0.9269, 0.783], ["O", 0.1854, 0.3671, 0.9632], ["Al", 0.3389, 0.0843, 0.7873], ["Al", 0.9053, 0.8909, 0.939], ["O", 0.3392, 0.6721, 0.6554], ["Al", 0.6258, 0.8669, 0.7299], ["Ti", 0.0037, 0.3487, 0.6851], ["O", 0.326, 0.1848, 0.6548], ["O", 0.1471, 0.3114, 0.658], ["Ti", 0.481, 0.3449, 0.9401], ["O", 0.2858, 0.5307, 0.8581], ["O", 0.8116, 0.2789, 0.9081], ["O", 0.3523, 0.6732, 0.9612], ["O", 0.8012, 0.1553, 0.9624], ["O", 0.3277, 0.1026, 0.884], ["O", 0.4755, 0.7413, 0.8044], ["Al", 0.286, 0.5673, 0.737], ["O", 0.4503, 0.8758, 0.8528], ["O", 0.7713, 0.8255, 0.7085], ["Ti", 0.3089, 0.3413, 0.7898], ["O", 0.9971, 0.0189, 0.6567], ["O", 0.6907, 0.2542, 0.757], ["O", 0.4909, 0.0017, 0.6549], ["O", 0.5234, 0.5119, 0.6579], ["O", 0.3562, 0.1933, 0.9629], ["O", 0.0879, 0.8156, 0.859], ["Ti", 0.0602, 0.7228, 0.9308], ["Al", 0.8134, 0.0069, 0.676], ["O", 0.9939, 0.6955, 0.7965], ["O", 0.7185, 0.0163, 0.863], ["O", 0.7261, 0.145, 0.8068], ["O", 0.1778, 0.6195, 0.8216], ["O", 0.4675, 0.0408, 0.8006], ["O", 0.1572, 0.7952, 0.6563], ["O", 0.7847, 0.6385, 0.8445], ["O", 0.4763, 0.16, 0.708], ["O", 0.9566, 0.1241, 0.7042], ["O", 0.865, 0.7193, 0.9606], ["Al", 0.202, 0.6753, 0.6759], ["O", 0.3845, 0.4385, 0.9146], ["Al", 0.6261, 0.4938, 0.8279], ["Al", 0.7114, 0.0014, 0.9386], ["Al", 0.3387, 0.5062, 0.9468], ["O", 0.8477, 0.5653, 0.7463], ["O", 0.4989, 0.9445, 0.7435], ["O", 0.6556, 0.3637, 0.9639], ["Ti", 0.7388, 0.4026, 0.7259], ["Al", 0.3146, 0.1469, 0.7271], ["O", 0.9434, 0.4741, 0.8528], ["Al", 0.3078, 0.8489, 0.7432], ["O", 0.6401, 0.4807, 0.7044], ["O", 0.8673, 0.3637, 0.7058], ["O", 0.5455, 0.9075, 0.9166]]}, "structure_after_r2scan": {"lattice_angstrom": [[9.228, 5.328, 0.0], [-9.228, 5.328, 0.0], [0.0, 0.0, 44.272]], "sites_fractional": [["Si", 0.0, 0.4973, 0.6177], ["Si", 0.1608, 0.8241, 0.6194], ["Si", 0.9981, 0.9966, 0.6183], ["Si", 0.1614, 0.3245, 0.6199], ["Si", 0.3332, 0.6631, 0.6189], ["Si", 0.3293, 0.163, 0.6169], ["Si", 0.5003, 0.4967, 0.6204], ["Si", 0.6684, 0.8324, 0.6179], ["Si", 0.495, 0.9943, 0.6183], ["Si", 0.6556, 0.3239, 0.6209], ["Si", 0.8297, 0.6629, 0.6213], ["Si", 0.8312, 0.1631, 0.618], ["C", 0.1656, 0.6618, 0.6038], ["C", 0.3285, 0.9946, 0.6049], ["C", 0.1635, 0.1632, 0.6038], ["C", 0.331, 0.4936, 0.6067], ["C", 0.499, 0.8299, 0.6047], ["C", 0.4967, 0.331, 0.6043], ["C", 0.6644, 0.6627, 0.6053], ["C", 0.8333, 0.9992, 0.6037], ["C", 0.6635, 0.1625, 0.6054], ["C", 0.8293, 0.4943, 0.6071], ["C", 0.996, 0.828, 0.6056], ["C", 0.9984, 0.3301, 0.605], ["Si", 0.1664, 0.6659, 0.5618], ["Si", 0.3321, 0.9987, 0.5622], ["Si", 0.166, 0.1665, 0.5618], ["Si", 0.3329, 0.4983, 0.5629], ["Si", 0.4998, 0.8327, 0.5622], ["Si", 0.4997, 0.3336, 0.5622], ["Si", 0.6662, 0.6656, 0.5626], ["Si", 0.8334, 1.0, 0.5618], ["Si", 0.666, 0.166, 0.5624], ["Si", 0.8323, 0.499, 0.5631], ["Si", 0.9989, 0.832, 0.5627], ["Si", 0.0001, 0.3328, 0.5621], ["C", 0.1667, 0.5, 0.548], ["C", 0.3333, 0.8333, 0.548], ["C", 0.1667, 1.0, 0.548], ["C", 0.3333, 0.3333, 0.548], ["C", 0.5, 0.6667, 0.548], ["C", 0.5, 0.1667, 0.548], ["C", 0.6667, 0.5, 0.548], ["C", 0.8333, 0.8333, 0.548], ["C", 0.6667, 1.0, 0.548], ["C", 0.8333, 0.3333, 0.548], ["C", 0.0, 0.6667, 0.548], ["C", 0.0, 0.1667, 0.548], ["Si", 0.1667, 0.5, 0.5052], ["Si", 0.3333, 0.8333, 0.5052], ["Si", 0.1667, 1.0, 0.5052], ["Si", 0.3333, 0.3333, 0.5052], ["Si", 0.5, 0.6667, 0.5052], ["Si", 0.5, 0.1667, 0.5052], ["Si", 0.6667, 0.5, 0.5052], ["Si", 0.8333, 0.8333, 0.5052], ["Si", 0.6667, 1.0, 0.5052], ["Si", 0.8333, 0.3333, 0.5052], ["Si", 0.0, 0.6667, 0.5052], ["Si", 0.0, 0.1667, 0.5052], ["C", 0.1667, 0.6667, 0.491], ["C", 0.3333, 0.0, 0.491], ["C", 0.1667, 0.1667, 0.491], ["C", 0.3333, 0.5, 0.491], ["C", 0.5, 0.8333, 0.491], ["C", 0.5, 0.3333, 0.491], ["C", 0.6667, 0.6667, 0.491], ["C", 0.8333, 0.0, 0.491], ["C", 0.6667, 0.1667, 0.491], ["C", 0.8333, 0.5, 0.491], ["C", 0.0, 0.8333, 0.491], ["C", 0.0, 0.3333, 0.491], ["Si", 0.1667, 0.6667, 0.4484], ["Si", 0.3333, 0.0, 0.4484], ["Si", 0.1667, 0.1667, 0.4484], ["Si", 0.3333, 0.5, 0.4484], ["Si", 0.5, 0.8333, 0.4484], ["Si", 0.5, 0.3333, 0.4484], ["Si", 0.6667, 0.6667, 0.4484], ["Si", 0.8333, 0.0, 0.4484], ["Si", 0.6667, 0.1667, 0.4484], ["Si", 0.8333, 0.5, 0.4484], ["Si", 0.0, 0.8333, 0.4484], ["Si", 0.0, 0.3333, 0.4484], ["C", 1.0, 0.5, 0.4343], ["C", 0.1667, 0.8333, 0.4343], ["C", 0.0, 0.0, 0.4343], ["C", 0.1667, 0.3333, 0.4343], ["C", 0.3333, 0.6667, 0.4343], ["C", 0.3333, 0.1667, 0.4343], ["C", 0.5, 0.5, 0.4343], ["C", 0.6667, 0.8333, 0.4343], ["C", 0.5, 1.0, 0.4343], ["C", 0.6667, 0.3333, 0.4343], ["C", 0.8333, 0.6667, 0.4343], ["C", 0.8333, 0.1667, 0.4343], ["Si", 1.0, 0.5, 0.3915], ["Si", 0.1667, 0.8333, 0.3915], ["Si", 0.0, 0.0, 0.3915], ["Si", 0.1667, 0.3333, 0.3915], ["Si", 0.3333, 0.6667, 0.3915], ["Si", 0.3333, 0.1667, 0.3915], ["Si", 0.5, 0.5, 0.3915], ["Si", 0.6667, 0.8333, 0.3915], ["Si", 0.5, 1.0, 0.3915], ["Si", 0.6667, 0.3333, 0.3915], ["Si", 0.8333, 0.6667, 0.3915], ["Si", 0.8333, 0.1667, 0.3915], ["C", 0.1667, 0.6667, 0.3773], ["C", 0.3333, 0.0, 0.3773], ["C", 0.1667, 0.1667, 0.3773], ["C", 0.3333, 0.5, 0.3773], ["C", 0.5, 0.8333, 0.3773], ["C", 0.5, 0.3333, 0.3773], ["C", 0.6667, 0.6667, 0.3773], ["C", 0.8333, 0.0, 0.3773], ["C", 0.6667, 0.1667, 0.3773], ["C", 0.8333, 0.5, 0.3773], ["C", 0.0, 0.8333, 0.3773], ["C", 0.0, 0.3333, 0.3773], ["H", 0.1667, 0.6667, 0.3531], ["H", 0.3333, 0.0, 0.3531], ["H", 0.1667, 0.1667, 0.3531], ["H", 0.3333, 0.5, 0.3531], ["H", 0.5, 0.8333, 0.3531], ["H", 0.5, 0.3333, 0.3531], ["H", 0.6667, 0.6667, 0.3531], ["H", 0.8333, 0.0, 0.3531], ["H", 0.6667, 0.1667, 0.3531], ["H", 0.8333, 0.5, 0.3531], ["H", 0.0, 0.8333, 0.3531], ["H", 0.0, 0.3333, 0.3531], ["Si", 0.0005, 0.5019, 0.9998], ["Si", 0.1713, 0.8359, 0.0003], ["Si", 0.0044, 0.0068, 0.0002], ["Si", 0.1675, 0.3373, 0.9997], ["Si", 0.337, 0.6685, 0.0005], ["Si", 0.3346, 0.1701, 0.0003], ["Si", 0.5032, 0.5048, 0.0022], ["Si", 0.6736, 0.8395, 0.9997], ["Si", 0.5007, 0.0011, 0.9999], ["Si", 0.6666, 0.3389, 0.0009], ["Si", 0.8406, 0.6777, 0.9984], ["Si", 0.8299, 0.1671, 0.9991], ["C", 0.169, 0.6671, 0.0139], ["C", 0.3357, 0.0035, 0.0139], ["C", 0.17, 0.1722, 0.014], ["C", 0.3354, 0.5034, 0.0149], ["C", 0.5034, 0.8353, 0.0138], ["C", 0.5011, 0.3368, 0.0148], ["C", 0.6714, 0.6717, 0.0135], ["C", 0.8358, 0.0049, 0.0146], ["C", 0.6655, 0.1702, 0.0139], ["C", 0.8353, 0.5061, 0.0133], ["C", 0.0057, 0.8386, 0.0142], ["C", 0.9985, 0.3339, 0.0132], ["Si", 0.1669, 0.6662, 0.0568], ["Si", 0.3335, 0.0006, 0.0568], ["Si", 0.1671, 0.1675, 0.0567], ["Si", 0.3334, 0.5007, 0.0572], ["Si", 0.5007, 0.8334, 0.0567], ["Si", 0.5, 0.3335, 0.0573], ["Si", 0.6681, 0.668, 0.0567], ["Si", 0.8336, 0.0011, 0.0568], ["Si", 0.6662, 0.167, 0.0567], ["Si", 0.8337, 0.5015, 0.0565], ["Si", 0.001, 0.834, 0.0566], ["Si", 0.9993, 0.3328, 0.0564], ["C", 0.1667, 0.5, 0.071], ["C", 0.3333, 0.8333, 0.071], ["C", 0.1667, 1.0, 0.071], ["C", 0.3333, 0.3333, 0.071], ["C", 0.5, 0.6667, 0.071], ["C", 0.5, 0.1667, 0.071], ["C", 0.6667, 0.5, 0.071], ["C", 0.8333, 0.8333, 0.071], ["C", 0.6667, 1.0, 0.071], ["C", 0.8333, 0.3333, 0.071], ["C", 0.0, 0.6667, 0.071], ["C", 0.0, 0.1667, 0.071], ["Si", 0.1667, 0.5, 0.1137], ["Si", 0.3333, 0.8333, 0.1137], ["Si", 0.1667, 1.0, 0.1137], ["Si", 0.3333, 0.3333, 0.1137], ["Si", 0.5, 0.6667, 0.1137], ["Si", 0.5, 0.1667, 0.1137], ["Si", 0.6667, 0.5, 0.1137], ["Si", 0.8333, 0.8333, 0.1137], ["Si", 0.6667, 1.0, 0.1137], ["Si", 0.8333, 0.3333, 0.1137], ["Si", 0.0, 0.6667, 0.1137], ["Si", 0.0, 0.1667, 0.1137], ["C", 0.1667, 0.6667, 0.128], ["C", 0.3333, 0.0, 0.128], ["C", 0.1667, 0.1667, 0.128], ["C", 0.3333, 0.5, 0.128], ["C", 0.5, 0.8333, 0.128], ["C", 0.5, 0.3333, 0.128], ["C", 0.6667, 0.6667, 0.128], ["C", 0.8333, 0.0, 0.128], ["C", 0.6667, 0.1667, 0.128], ["C", 0.8333, 0.5, 0.128], ["C", 0.0, 0.8333, 0.128], ["C", 0.0, 0.3333, 0.128], ["Si", 0.1667, 0.6667, 0.1706], ["Si", 0.3333, 0.0, 0.1706], ["Si", 0.1667, 0.1667, 0.1706], ["Si", 0.3333, 0.5, 0.1706], ["Si", 0.5, 0.8333, 0.1706], ["Si", 0.5, 0.3333, 0.1706], ["Si", 0.6667, 0.6667, 0.1706], ["Si", 0.8333, 0.0, 0.1706], ["Si", 0.6667, 0.1667, 0.1706], ["Si", 0.8333, 0.5, 0.1706], ["Si", 0.0, 0.8333, 0.1706], ["Si", 0.0, 0.3333, 0.1706], ["C", 1.0, 0.5, 0.1847], ["C", 0.1667, 0.8333, 0.1847], ["C", 0.0, 0.0, 0.1847], ["C", 0.1667, 0.3333, 0.1847], ["C", 0.3333, 0.6667, 0.1847], ["C", 0.3333, 0.1667, 0.1847], ["C", 0.5, 0.5, 0.1847], ["C", 0.6667, 0.8333, 0.1847], ["C", 0.5, 1.0, 0.1847], ["C", 0.6667, 0.3333, 0.1847], ["C", 0.8333, 0.6667, 0.1847], ["C", 0.8333, 0.1667, 0.1847], ["Si", 1.0, 0.5, 0.2275], ["Si", 0.1667, 0.8333, 0.2275], ["Si", 0.0, 0.0, 0.2275], ["Si", 0.1667, 0.3333, 0.2275], ["Si", 0.3333, 0.6667, 0.2275], ["Si", 0.3333, 0.1667, 0.2275], ["Si", 0.5, 0.5, 0.2275], ["Si", 0.6667, 0.8333, 0.2275], ["Si", 0.5, 1.0, 0.2275], ["Si", 0.6667, 0.3333, 0.2275], ["Si", 0.8333, 0.6667, 0.2275], ["Si", 0.8333, 0.1667, 0.2275], ["C", 0.1667, 0.6667, 0.2417], ["C", 0.3333, 0.0, 0.2417], ["C", 0.1667, 0.1667, 0.2417], ["C", 0.3333, 0.5, 0.2417], ["C", 0.5, 0.8333, 0.2417], ["C", 0.5, 0.3333, 0.2417], ["C", 0.6667, 0.6667, 0.2417], ["C", 0.8333, 0.0, 0.2417], ["C", 0.6667, 0.1667, 0.2417], ["C", 0.8333, 0.5, 0.2417], ["C", 0.0, 0.8333, 0.2417], ["C", 0.0, 0.3333, 0.2417], ["H", 0.1667, 0.6667, 0.2659], ["H", 0.3333, 0.0, 0.2659], ["H", 0.1667, 0.1667, 0.2659], ["H", 0.3333, 0.5, 0.2659], ["H", 0.5, 0.8333, 0.2659], ["H", 0.5, 0.3333, 0.2659], ["H", 0.6667, 0.6667, 0.2659], ["H", 0.8333, 0.0, 0.2659], ["H", 0.6667, 0.1667, 0.2659], ["H", 0.8333, 0.5, 0.2659], ["H", 0.0, 0.8333, 0.2659], ["H", 0.0, 0.3333, 0.2659], ["O", 0.518, 0.6561, 0.8788], ["Al", 0.449, 0.1947, 0.874], ["Ti", 0.82, 0.3691, 0.9374], ["O", 0.182, 0.625, 0.7585], ["Al", 0.3553, 0.8272, 0.9403], ["O", 0.989, 0.5025, 0.9625], ["O", 0.4923, 0.5002, 0.9647], ["Al", 0.0557, 0.5549, 0.7895], ["O", 0.6892, 0.8462, 0.654], ["O", 0.6958, 0.6757, 0.7794], ["O", 0.5865, 0.1631, 0.858], ["O", 0.6927, 0.9186, 0.7611], ["Al", 0.4007, 0.4725, 0.8762], ["O", 0.19, 0.8258, 0.9636], ["Al", 0.098, 0.9327, 0.8809], ["O", 0.2224, 0.3772, 0.7608], ["O", 0.6259, 0.9477, 0.7], ["Al", 0.5908, 0.0147, 0.7722], ["O", 0.4595, 0.3566, 0.8571], ["O", 0.0245, 0.4981, 0.6563], ["O", 0.903, 0.9616, 0.8099], ["O", 0.0042, 0.012, 0.9643], ["Al", 0.06, 0.076, 0.827], ["Al", 0.7791, 0.2716, 0.8693], ["O", 0.4517, 0.4435, 0.7994], ["O", 0.5342, 0.2788, 0.9087], ["Ti", 0.4612, 0.9638, 0.695], ["Al", 0.7545, 0.2756, 0.7937], ["O", 0.6173, 0.3017, 0.6564], ["O", 0.1262, 0.2618, 0.8172], ["O", 0.0169, 0.0355, 0.8662], ["Al", 0.867, 0.0574, 0.8765], ["O", 0.3117, 0.2587, 0.703], ["O", 0.9279, 0.2389, 0.8602], ["O", 0.9235, 0.8429, 0.7533], ["O", 0.1212, 0.9999, 0.7067], ["Al", 0.0738, 0.3797, 0.8357], ["O", 0.219, 0.0905, 0.8115], ["O", 0.8202, 0.9802, 0.9146], ["O", 0.6588, 0.3556, 0.8061], ["O", 0.8182, 0.6571, 0.6581], ["Al", 0.5555, 0.006, 0.835], ["O", 0.0025, 0.8477, 0.9156], ["O", 0.2785, 0.7881, 0.7045], ["O", 0.4523, 0.6342, 0.7416], ["O", 0.9434, 0.3704, 0.7968], ["O", 0.8766, 0.5278, 0.916], ["Al", 0.16, 0.1415, 0.677], ["Al", 0.3321, 0.6551, 0.8356], ["O", 0.1528, 0.4871, 0.7042], ["Al", 0.5414, 0.8262, 0.8802], ["O", 0.8401, 0.1663, 0.6559], ["Al", 0.8471, 0.658, 0.7672], ["Al", 0.4737, 0.305, 0.6788], ["O", 0.1985, 0.7301, 0.9155], ["O", 0.6956, 0.856, 0.9624], ["O", 0.2353, 0.9347, 0.7541], ["Ti", 0.8984, 0.6185, 0.84], ["Al", 0.9345, 0.9153, 0.7165], ["O", 0.4974, 0.9803, 0.963], ["Al", 0.6749, 0.6061, 0.683], ["Al", 0.5072, 0.6136, 0.7805], ["O", 0.3467, 0.1958, 0.7631], ["Al", 0.8089, 0.8739, 0.7796], ["O", 0.1823, 0.3608, 0.9635], ["Al", 0.3133, 0.0404, 0.7868], ["Al", 0.88, 0.8797, 0.9404], ["O", 0.3286, 0.6641, 0.6554], ["Al", 0.5976, 0.8151, 0.7285], ["Ti", 0.0004, 0.3458, 0.6817], ["O", 0.3198, 0.1717, 0.6539], ["O", 0.1372, 0.2983, 0.658], ["Ti", 0.4772, 0.3313, 0.94], ["O", 0.2577, 0.4787, 0.8566], ["O", 0.7734, 0.2343, 0.9087], ["O", 0.3454, 0.6643, 0.9614], ["O", 0.8019, 0.1615, 0.9622], ["O", 0.2812, 0.0516, 0.8806], ["O", 0.4438, 0.6928, 0.8045], ["Al", 0.2546, 0.5231, 0.7381], ["O", 0.4205, 0.8317, 0.8526], ["O", 0.7276, 0.7608, 0.709], ["Ti", 0.2729, 0.2898, 0.7881], ["O", 0.0049, 0.0115, 0.6549], ["O", 0.6744, 0.2049, 0.7563], ["O", 0.482, 0.9876, 0.6555], ["O", 0.5142, 0.4922, 0.6585], ["O", 0.3499, 0.1828, 0.9629], ["O", 0.0305, 0.7782, 0.8582], ["Ti", 0.0346, 0.6996, 0.9323], ["Al", 0.7854, 0.0003, 0.6765], ["O", 0.9578, 0.6483, 0.7962], ["O", 0.6885, 0.9769, 0.8623], ["O", 0.6961, 0.0956, 0.8066], ["O", 0.1488, 0.574, 0.8232], ["O", 0.4391, 0.9932, 0.7999], ["O", 0.1517, 0.7945, 0.6553], ["O", 0.7255, 0.603, 0.8389], ["O", 0.4577, 0.1264, 0.7081], ["O", 0.916, 0.0641, 0.7054], ["O", 0.8587, 0.7084, 0.9615], ["Al", 0.1872, 0.6682, 0.6735], ["O", 0.3715, 0.4151, 0.9154], ["Al", 0.5826, 0.4385, 0.8255], ["Al", 0.6835, 0.9952, 0.9391], ["Al", 0.3366, 0.497, 0.9469], ["O", 0.8299, 0.5135, 0.7455], ["O", 0.4673, 0.8973, 0.7435], ["O", 0.6594, 0.3498, 0.9628], ["Ti", 0.7171, 0.3498, 0.7256], ["Al", 0.2902, 0.1076, 0.7266], ["O", 0.867, 0.448, 0.8559], ["Al", 0.2774, 0.8044, 0.7443], ["O", 0.6212, 0.4375, 0.705], ["O", 0.8482, 0.3269, 0.704], ["O", 0.5177, 0.8819, 0.9165]]}, "definitions": "The barrier for holes is the channel's valence edge less the insulator's, and that for electrons is the insulator's conduction edge less the channel's. By our own rule, the glass's valence edge passes over one filled level for every 20 anions, which in oxides usually puts it 0.2 to 0.7 eV under the highest, and with nitrogen can put it further. Its conduction edge passes over up to as many empty levels that are spread over fewer than ten atoms.", "run_times": ["r²SCAN and HSE06 on the channel's crystal (8 atoms): 8 s on 16 vCPUs (Intel Xeon).", "melt, quench and vibrations of the glass with PET-MAD, 6 runs (117 atoms): 1,139 to 1,204 s each on 4 vCPUs (Intel Xeon).", "r²SCAN relaxation of the glass in the DFT code, 6 runs (117 atoms): 172 to 680 s each on 16 vCPUs (AMD EPYC, Intel Xeon).", "levels of the glass in the DFT code, once with HSE06 and twice with dielectric-dependent PBE0, 6 runs (117 atoms): 210 to 465 s each on 16 vCPUs (AMD EPYC).", "melt and quench of the insulator on the channel with PET-MAD, 10 runs (284 atoms): 703 to 1,539 s each on 16 vCPUs (AMD EPYC, Intel Xeon).", "r²SCAN relaxation of the stack in the DFT code, 10 runs (380 atoms): 174 to 293 s each on 16 vCPUs (AMD EPYC, Intel Xeon)."]}